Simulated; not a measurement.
{"film": "amorphous InGaZnO₄ (cooled at 3 K/ps)", "defect": "an oxygen vacancy", "method": "Plane-wave PAW DFT in VASP 6.6.1, with the potentials In_d, Ga_d_GW, Zn, O and H, at 450 eV, in a periodic amorphous cell of about 72 metal atoms, made self-consistent at the one k-point (¼, ¼, ¼). Each run begins with a rough one in PBEsol, which in a charged cell gives a BRMIX warning, as it starts from neutral atoms. Every run is a single point at a structure that r²SCAN relaxed in our DFT code, in a cell that a learned potential had quenched. A defect's structure is a minimum from a search about one site. It needn't be the lowest there, nor its charge the stable one. The cell has one defect for about 100 O, and a uniform background cancels any charge. Its O are matched to the perfect film's by the least movement, which also names any vacant site, and a distance from the defect is from the nearest of that site and its H. The O K edge is the absorption of X-rays by one O's 1s electron, in the dipole approximation, as the mean of three polarisations. The cell is made self-consistent, without spin, with a whole 1s electron or half of one taken from that O and from the cell, in the meta-GGA r²SCAN or LAK. With that density held, the empty levels are found at four special k-points. A line's energy is its level, plus the cost in total energy of the whole hole in the same functional, plus one constant for each method, which puts crystalline ZnO's highest peak at 537.6 eV, the median of seven published spectra, which span 1.1 eV. Lines are Gaussians, 1 eV wide at half height, and there are no vibrations or excitations of a second electron. Everything is for 528 to 548 eV. The edge is where the cross-section first reaches 0.25 Mb, the mean energy is weighted by it, and a peak is a maximum that stands out by 3% of the highest. An initial-state shift is the depth of r²SCAN's 1s level with no hole, less the mean in the perfect cell. For that, the levels of the half of the atoms that lie furthest from the defect are aligned with the perfect cell's. The O is the hydroxyl's, or at a vacancy the one within 4 Å whose level the vacancy changes most, up or down. It's compared with the O at the same site of the perfect film. A film's spectrum would be the mean over all its O. The initial-state shifts aren't corrected for the charged defect's periodic images or background. In, Ga and Zn count as bonded to O within 2.65, 2.35 and 2.5 Å, and to H within 2.45, 2.2 and 2.25, and H to O within 1.3.", "film's_making": "The film is modelled by 8 cubic, periodic and stoichiometric cells of 168 atoms, with no surface and no hydrogen of their own. A learned potential cooled each from a melt, at 3 K/ps from 1,900 to 700 K, at no pressure. r²SCAN relaxed the cells to zero pressure, though a cube keeps a shear stress of about 1 GPa, and aged them: it put a vacancy (neutral, and +2) or a proton at each O, or a hydride beside each metal atom, relaxed, undid that and relaxed again, and kept any form that was over 0.04 eV lower with no O–O or metal–metal bond. A wider search can still find lower ones. A sputtered or ALD film isn't made so, and its structure may differ.", "known_errors": "At three sites in r²SCAN with a whole hole, a 3×3×3 mesh in place of the four k-points changed the cross-section by 1% on average, and moved the edge and peaks by at most 0.1 eV, though a faint peak can come or go. No larger cell was tried, and no second code has repeated a spectrum.", "lab_check": "Six measured peaks of crystalline β-Ga₂O₃, In₂O₃ and Mg(OH)₂ were compared with our nearest ones. On the scale that we had fixed beforehand, from the highest peaks of ZnO and MgO, r²SCAN's with a whole hole were 1.0 eV off on average, or 30% of the peaks' spacing, which misses our bar of 15%. That matched different peaks of MgO, so after seeing the spectra we set the scale here on ZnO alone. On it the miss is 0.5 eV (15%) with a whole hole in either functional, which is no fresh test. Half a hole does as well on the oxides, but gives no separate first peak in the hydroxide. The heights weren't checked, and we found no measured spectrum of a film like these or of a defect.", "series": "O K edges: oxygen vacancies in amorphous InGaZnO₄ (cooled at 3 K/ps)", "cell": {"name": "cell 3, site 115", "atoms_with_no_defect": "In24 Ga24 Zn24 O96", "side_Å": 12.85, "film's_density_g/cm³": 5.88}, "charge": "+2", "metals_about_the_vacant_site_in_the_perfect_film": "GaZn2", "atoms_within_4_Å_of_the_defect_or_described_below,_by_their_numbers_in_this_cell,_xyz_in_Å": "the vacant site: 0.00 0.00 0.00; O 157: -1.80 0.67 0.23; Ga 38: -0.45 1.77 0.76; Zn 50: 1.73 0.26 -1.19; O 163: 0.64 1.87 -0.78; O 138: 1.04 1.46 1.82; Zn 66: -1.62 -2.15 0.30; O 85: 2.77 -0.22 0.45; O 165: -1.04 0.47 -2.79; O 153: 1.40 -1.12 -2.50; Ga 25: 1.79 -0.05 2.54; O 79: -1.39 -2.29 -1.61; Ga 32: -0.40 -1.31 -2.81; In 18: -2.81 0.66 -1.55; O 113: -2.28 -1.46 1.97; O 86: 1.70 -1.90 2.35; Ga 40: 2.85 -2.04 0.90; In 21: -0.17 2.63 -2.48; O 119: -0.29 -3.58 0.51; Zn 62: -3.43 -0.04 1.23; O 144: -1.40 2.95 1.85; O 128: 0.32 -0.08 3.80", "about_this_form": ["This form is a minimum in r²SCAN, but not in HSE06. Relaxing it in HSE06 in our DFT code led to another structure, with a move of 0.8 Å and a formation energy about 0.5 eV lower. All values here, HSE06's included, are at r²SCAN's structure.", "A wider search in r²SCAN has since found a lower form at this site and charge.", "The film doesn't go back once this defect is undone, so its changes include a lasting rearrangement."], "O": "atom 153", "is": "the most changed O within 4 Å", "neighbours_(and_how_many_O_each_metal_has)": "Ga at 1.84 Å (4 O), Zn at 1.94 Å (4 O), In at 2.14 Å (6 O)", "from_the_defect_Å": 3.08, "in_the_perfect_film": "Ga at 1.82 Å (4 O), Zn at 2.04 Å (4 O), In at 2.14 Å (6 O), Zn at 2.24 Å (4 O)", "moved_from_there_Å": 0.29, "initial-state_shift_in_r²SCAN_eV": -0.19, "of_which_the_change_from_the_perfect_film_eV": -0.47, "absorption_in_the_perfect_film": {"cross-section_in_Mb_at_every_0.5_eV_from_528_eV": {"r²SCAN, whole hole": "0.00 0.00 0.00 0.00 0.00 0.00 0.01 0.04 0.11 0.26 0.49 0.77 1.16 1.39 1.29 1.05 0.86 0.75 0.70 0.67 0.67 0.67 0.62 0.54 0.45 0.43 0.43 0.43 0.40 0.40 0.46 0.51 0.48 0.41 0.36 0.31 0.30 0.32 0.34 0.36 0.39", "r²SCAN, half a hole": "0.00 0.00 0.00 0.00 0.00 0.01 0.03 0.07 0.14 0.27 0.41 0.63 0.96 1.27 1.34 1.20 1.08 0.98 0.89 0.85 0.87 0.88 0.83 0.70 0.61 0.56 0.53 0.51 0.49 0.53 0.62 0.63 0.57 0.49 0.41 0.36 0.37 0.38 0.39 0.41 0.43", "LAK, whole hole": "0.00 0.00 0.00 0.00 0.00 0.00 0.02 0.05 0.13 0.28 0.52 0.81 1.18 1.34 1.26 1.04 0.82 0.70 0.64 0.62 0.62 0.64 0.60 0.51 0.43 0.40 0.41 0.41 0.39 0.39 0.45 0.51 0.47 0.40 0.35 0.30 0.29 0.31 0.33 0.36 0.38"}, "peaks_in_eV_(and_Mb)": {"r²SCAN, whole hole": "534.5 (1.39), 543.6 (0.51)", "r²SCAN, half a hole": "534.8 (1.35), 543.3 (0.64)", "LAK, whole hole": "534.5 (1.34), 543.6 (0.51)"}, "edge_eV": {"r²SCAN, whole hole": 532.48, "r²SCAN, half a hole": 532.42, "LAK, whole hole": 532.41}, "mean_energy_eV": {"r²SCAN, whole hole": 538.58, "r²SCAN, half a hole": 538.89, "LAK, whole hole": 538.53}}, "absorption_with_the_defect": {"cross-section_in_Mb_at_every_0.5_eV_from_528_eV": {"r²SCAN, whole hole": "0.00 0.00 0.00 0.00 0.00 0.01 0.03 0.08 0.21 0.44 0.71 0.97 1.05 1.07 1.00 0.84 0.76 0.74 0.72 0.70 0.72 0.67 0.57 0.51 0.48 0.44 0.44 0.48 0.48 0.45 0.46 0.46 0.40 0.37 0.37 0.34 0.31 0.33 0.34 0.30 0.29", "r²SCAN, half a hole": "0.00 0.00 0.00 0.00 0.01 0.02 0.05 0.12 0.24 0.37 0.58 0.83 1.02 1.10 1.07 0.97 0.88 0.85 0.83 0.86 0.93 0.89 0.78 0.70 0.63 0.58 0.58 0.60 0.59 0.60 0.60 0.52 0.46 0.46 0.42 0.38 0.40 0.41 0.35 0.33 0.33", "LAK, whole hole": "0.00 0.00 0.00 0.00 0.00 0.01 0.03 0.10 0.26 0.51 0.77 0.95 0.99 1.03 0.97 0.80 0.73 0.73 0.70 0.69 0.69 0.61 0.52 0.48 0.46 0.43 0.42 0.45 0.47 0.45 0.47 0.46 0.40 0.37 0.37 0.32 0.29 0.31 0.32 0.29 0.29"}, "peaks_in_eV_(and_Mb)": {"r²SCAN, whole hole": "534.5 (1.07), 541.8 (0.49), 546.8 (0.34)", "r²SCAN, half a hole": "534.6 (1.11), 538.1 (0.93), 542.8 (0.61), 546.3 (0.41)", "LAK, whole hole": "534.5 (1.04), 543.2 (0.47)"}, "edge_eV": {"r²SCAN, whole hole": 532.1, "r²SCAN, half a hole": 532.06, "LAK, whole hole": 531.98}, "mean_energy_eV": {"r²SCAN, whole hole": 538.49, "r²SCAN, half a hole": 538.79, "LAK, whole hole": 538.43}}, "change_from_the_perfect_film_eV": {"edge": {"r²SCAN, whole hole": -0.38, "r²SCAN, half a hole": -0.36, "LAK, whole hole": -0.44}, "mean energy": {"r²SCAN, whole hole": -0.09, "r²SCAN, half a hole": -0.1, "LAK, whole hole": -0.1}}, "run_times": ["r²SCAN ground state, with core levels and field gradients, in VASP, 2 runs (167 to 168 atoms): 822 to 847 s each on 16 vCPUs (AMD EPYC).", "r²SCAN single point with a core hole, and its absorption at that density, in VASP, 2 runs (167 to 168 atoms): 1,910 to 2,499 s each on 16 vCPUs (Intel Xeon).", "r²SCAN single point with half a core hole, and its absorption at that density, in VASP, 2 runs (167 to 168 atoms): 2,272 to 3,155 s each on 16 vCPUs (AMD EPYC).", "LAK single point with a core hole, and its absorption at that density, in VASP, 2 runs (167 to 168 atoms): 2,228 to 2,955 s each on 16 vCPUs (AMD EPYC).", "LAK ground state, with core levels and field gradients, in VASP, 2 runs (167 to 168 atoms): 948 to 971 s each on 16 vCPUs (AMD EPYC)."]}